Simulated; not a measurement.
{"formula": "MgCdGe2As4", "space_group": "I-4", "property": "vacancy", "of": {"defect": "Cd vacancy", "charge": 0}, "method": {"name": "r²SCAN+rVV10 supercell, relaxed in a fixed cell", "program": "dft", "known_error": "In 25 pure metals the vacancy's energy was 0.3 eV from the measured one on average and up to 1.1 eV off, and five vacancies other than O's in compounds with a gap were 0.2 to 1.1 eV too low; no alloy or metallic compound was checked, and of magnetic compounds only two oxides, whose O vacancies were 0.3 and 0.9 eV too high."}, "notes": ["It is in a supercell of 64 atoms that repeats every 11.9 Å.", "In the compound the chemical potential of Cd is at most its element's, and wherever it is lower, the vacancy costs less by as much.", "This functional tends to spread holes that may really be localised, with a distortion and a deep level, and no starting structure was made to localise a single one.", "Only the neutral defect was calculated, though in a crystal with a gap a charged one may cost less."], "caution": "Some of these results are doubtful; see the notes after them.", "values": {"formation_energy_with_its_atom_put_in_its_element_eV": 2.32, "the_same_with_no_atom_moved_eV": 3.04, "element_as": "hcp Cd (space group P6_3/mmc)", "change_of_net_moment_muB": 0.0}, "structure": {"cell": {"a": 5.949, "c": 11.142}, "sites": [["Mg", "2a", 0, 0, 0], ["Cd", "2c", 0, 0.5, 0.25], ["Ge", "2b", 0, 0, 0.5], ["Ge", "2d", 0, 0.5, 0.75], ["As", "8g", 0.2232, 0.2532, 0.6232]], "relaxed_in": "r²SCAN+rVV10", "starting_structure": "a calculated one from the Open Quantum Materials Database"}, "ground_state": {"method": "r²SCAN+rVV10", "program": "dft", "energy_above_hull_meV_per_atom": 6, "magnetic_order": "none"}, "notes_on_the_results": {"notes": ["Relaxing moves the nearest atoms: 4 As by 0.34 Å inwards.", "The crystal's gap in r²SCAN+rVV10 is 0.78 eV, and the vacancy leaves 2.0 holes in the valence band or near it. Electrons or holes crowd the band of so small a cell, and an estimate of that, 0.26 eV, has been taken off the energy. Even so, the vacancy's energy can lie 0.5 eV from a lone one's.", "A learned potential (PET-OMat) gave DFT its first guess, and found no other low minimum by pushing the atoms around this vacancy. From the undistorted crystal, DFT reached the same energy. Two further starting structures for DFT had a new bond between two of the vacancy's anions. Those gave no clearly lower form.", "The remaining notes are on the crystal's structure and ground state.", "At its size, the gap in r²SCAN+rVV10 is typically 20 to 40% too narrow, by our tests, and can be under half the real one."]}, "run_times": {"this_property": ["The learned potential PET-OMat, relaxations of a supercell with a vacancy (63 atoms, 1 defect position): 29 s on 16 vCPUs (AMD EPYC).", "r²SCAN+rVV10 relaxation in a fixed cell, 5 runs (9 k-points): from 37 s (64 atoms, 5 steps) to 99 s (63 atoms, 8 steps) on 16 vCPUs (AMD EPYC), summing to 5.2 min.", "r²SCAN+rVV10 single point, 10 runs (63 atoms): from 29 s (9 k-points) to 96 s (9 k-points, spin-polarised) on 16 vCPUs, summing to 12 min.", "r²SCAN+rVV10 single point (8 atoms, 72 k-points): 11 s on 4 vCPUs (AMD EPYC).", "Together these used 4.6 vCPU-hours.", "Its runs, timed or not, include those on the perfect crystal, but not any shared ones behind its element's energy."]}}